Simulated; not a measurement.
{"formula": "ZrAg3In", "space_group": "Cmcm", "property": "plasma frequency and Fermi velocity", "method": {"name": "r²SCAN", "program": "The DFT code and BoltzTraP2 26.3.1", "known_error": "In our tests on 28 metals, its plasma frequencies missed the measured ones by 13% in the median and were mostly too high, most of all in the magnets Fe and FeSn, at 1.7 and 2.6 times the measured."}, "notes": ["BoltzTraP2 interpolated the bands from 484 irreducible k-points. The sums over the Fermi surface are at 300 K, without spin–orbit coupling. The plasma frequency is Drude's, unscreened. All electrons are taken to have one mean free path λ, which isn't calculated. Correlations that make electrons heavier are left out."], "values": {"plasma_frequency_eV": 3.86, "rms_fermi_velocity_1e5_m_per_s": 5.73, "resistivity_times_mean_free_path_1e-16_ohm_m2": 20.7, "lowest_plasma_frequency_eV": 2.89, "highest_plasma_frequency_eV": 4.63, "resistivity_times_mean_free_path_along_best_axis_1e-16_ohm_m2": 14.8, "resistivity_times_mean_free_path_along_worst_axis_1e-16_ohm_m2": 35.2}, "structure": {"cell": {"a": 4.529, "b": 18.336, "c": 4.573}, "sites": [["Zr", "4c", 0, 0.1492, 0.25], ["Ag", "4c", 0, 0.5467, 0.25], ["Ag", "4c", 0, 0.7505, 0.25], ["Ag", "4c", 0, 0.9541, 0.25], ["In", "4c", 0, 0.3531, 0.25]], "relaxed_in": "r²SCAN", "starting_structure": "a calculated one from the Alexandria database"}, "ground_state": {"method": "r²SCAN", "program": "dft", "energy_above_hull_meV_per_atom": 70, "magnetic_order": "none"}, "notes_on_the_results": {"notes": ["The plasma frequency is 4.63 eV along c, 3.86 along a and 2.89 along b, with a root mean square of 3.86. On their own k-mesh, these sums have 0.33 states per eV and atom at the Fermi level.", "The resistivity times λ is 14.8 × 10⁻¹⁶ Ω m² along c, 20.2 along a and 35.2 along b, with a harmonic mean of 20.7."]}, "run_times": {"this_property": ["r²SCAN single point with band energies, 5 runs (10 atoms, 280 k-points): from 13 s (bands at 79 k-points) to 20 s (bands at 320 k-points) on 16 vCPUs (AMD EPYC), summing to 89 s.", "BoltzTraP2, band interpolation and Boltzmann transport, 3 runs (10 atoms, 7 bands): from 5 s (79 irreducible k-points) to 6 s (484 irreducible k-points) on 4 vCPUs (AMD EPYC), summing to 16 s.", "Together these used 25 vCPU-minutes."]}}